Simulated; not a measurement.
{"formula": "BaLa2In2S7", "space_group": "Pbam", "property": "electric field gradients and quadrupole couplings", "method": {"name": "r²SCAN", "program": "dft", "known_error": "In our tests on 74 crystals, 83 quadrupole couplings of various elements lay typically 10% from the measured ones, and within 25% four times in five, though small ones can be far off."}, "notes": ["The gradients are for atoms at rest. Vzz is the tensor's principal value of largest size. A coupling is the size of eQVzz/h, for the isotope's tabulated quadrupole moment Q (Stone, IAEA, INDC(NDS)-0833, 2021). A site's number counts its element's sites in the structure's order.", "Spin–orbit coupling is left out, which can move the gradients at and beside In. In our tests it moved some heavy elements' by next to nothing, and Bi's in Bi₂Se₃ by over half.", "The remaining notes are on the crystal's structure and ground state.", "The gap in r²SCAN is typically 20 to 30% too narrow, by our tests."], "caution": "Some of these results are doubtful; see the notes after them.", "structure": {"cell": {"a": 11.678, "b": 12.505, "c": 4.09}, "sites": [["Ba", "2a", 0, 0, 0], ["La", "4g", 0.1195, 0.3551, 0], ["In", "4h", 0.2087, 0.6212, 0.5], ["S", "2d", 0, 0.5, 0.5], ["S", "4g", 0.1402, 0.7141, 0], ["S", "4h", 0.0861, 0.1944, 0.5], ["S", "4h", 0.2136, 0.9373, 0.5]], "relaxed_in": "r²SCAN", "starting_structure": "a calculated one from the Open Quantum Materials Database"}, "values": {"sites": {"Ba": {"Vzz_1e21_V_per_m2": 0.86, "asymmetry": 0.81, "isotope": "137Ba", "quadrupole_coupling_size_MHz": 4.93, "highest_NQR_line_MHz": 2.72}, "La": {"Vzz_1e21_V_per_m2": -8.32, "asymmetry": 0.84, "isotope": "139La", "quadrupole_coupling_size_MHz": 41.5, "highest_NQR_line_MHz": 8.21}, "In": {"Vzz_1e21_V_per_m2": 5.92, "asymmetry": 0.63, "Vzz_axis": "towards a neighbouring S", "isotope": "115In", "quadrupole_coupling_size_MHz": 111, "highest_NQR_line_MHz": 17.8}, "S1": {"Vzz_1e21_V_per_m2": 1.81, "asymmetry": 0.83, "isotope": "33S", "quadrupole_coupling_size_MHz": 3.03, "highest_NQR_line_MHz": 1.68}, "S2": {"Vzz_1e21_V_per_m2": -7.14, "asymmetry": 0.97, "isotope": "33S", "quadrupole_coupling_size_MHz": 12.0, "highest_NQR_line_MHz": 6.87}, "S3": {"Vzz_1e21_V_per_m2": 3.87, "asymmetry": 0.01, "isotope": "33S", "quadrupole_coupling_size_MHz": 6.5, "highest_NQR_line_MHz": 3.25}, "S4": {"Vzz_1e21_V_per_m2": 7.36, "asymmetry": 0.22, "isotope": "33S", "quadrupole_coupling_size_MHz": 12.4, "highest_NQR_line_MHz": 6.23}}}, "ground_state": {"method": "r²SCAN", "program": "dft", "energy_above_hull_meV_per_atom": 0, "magnetic_order": "none"}, "notes_on_the_results": {"notes": ["By Löwdin's projections, In's p orbital along the axis of Vzz holds 0.53 electrons, and the two across it 0.54 each on average. These counts move charge from anions to cations, so they compare only between sites with like neighbours, and to about 0.03 electron. In our tests an imbalance of under 0.2 electron followed the gradient poorly.", "Where the asymmetry is near 1, Vzz's sign and axis say little."]}, "run_times": {"this_property": ["r²SCAN single point with electric field gradients (24 atoms, 84 k-points): 14 s on 16 vCPUs (AMD EPYC).", "r²SCAN single point (24 atoms, 84 k-points): 29 s on 16 vCPUs (AMD EPYC).", "Together these used 11 vCPU-minutes."]}}